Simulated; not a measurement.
{"formula": "La2ZnInSe5", "space_group": "Cmc2_1", "property": "relaxed structure and formation energy", "method": {"name": "r²SCAN+rVV10", "program": "dft"}, "notes": ["A learned potential took the relaxation's first steps, and DFT finished it. No distortion of lower symmetry was looked for, except any that an order of spins or orbitals brings, so the crystal may be unstable against one.", "The hull is built from a list of measured and predicted phases of these elements, in the same method. Most of those were relaxed by a learned potential and then loosely by DFT, which in a few left the potential's cell as it was.", "The states at the Fermi level are averaged over about 0.1 eV.", "A label such as La1 counts that element's sites, in the structure's order.", "Our list of phases has no other structure of this formula, so none was compared."], "caution": "Some of these results are doubtful; see the notes after them.", "values": {"formation_energy_eV_per_atom": -1.558, "energy_above_hull_meV_per_atom": 81, "cohesive_energy_eV_per_atom": 4.48, "band_gap_eV": 0.0, "states_at_fermi_level_per_eV_per_atom": 0.37, "unenhanced_sommerfeld_coefficient_mJ_per_K2_per_mol_of_atoms": 0.87, "density_g_per_cm3": 6.27, "volume_Å3_per_atom": 25.11, "magnetic_order": "none", "dimensions_of_bonding": 3, "is_polar": true, "nearest_neighbours_Å": {"Zn–Se": 2.42, "In–Se": 2.78, "La–Se": 3.08}, "neighbours": {"La1 and La2": "8 Se at 3.08 to 3.32 Å", "Zn": "4 Se (1 at 2.42, 2 at 2.43 and 1 at 2.51 Å) [ZnSe₄ tetrahedron, angles 97 to 116°]", "In": "6 Se at 2.78 to 3.01 Å [InSe₆ octahedron, angles 85 to 102°]", "Se1": "2 Zn at 2.43 Å (116° apart), 1 In at 3.01 Å and 2 La at 3.17 and 3.31 Å", "Se2": "2 In at 2.89 Å and 3 La at 3.08 Å", "Se3": "1 Zn at 2.51 Å, 2 In at 3.00 Å and 3 La (2 at 3.18 and 1 at 3.32 Å)", "Se4": "1 In at 2.78 Å and 4 La (2 at 3.08 and 2 at 3.11 Å)", "Se5": "1 Zn at 2.42 Å and 4 La (2 at 3.11 and 2 at 3.12 Å)"}, "shortest_distances_of_other_pairs_Å": {"Zn–In": 3.47, "La–Zn": 3.75, "La–In": 3.92}, "lowest_mixture_of_other_formulas": [{"formula": "La2Se3", "space_group": "Pnma", "share_of_atoms": 0.556, "formation_energy_eV_per_atom": -2.356, "structure_is_by_analogy": true}, {"formula": "InSe", "space_group": "R3m", "share_of_atoms": 0.222, "formation_energy_eV_per_atom": -0.654, "structure_is_from": "the Materials Project"}, {"formula": "ZnSe", "space_group": "F-43m", "share_of_atoms": 0.222, "formation_energy_eV_per_atom": -0.828, "structure_is_from": "the Materials Project"}], "energy_above_that_mixture_meV_per_atom": 81}, "structure": {"cell": {"a": 4.132, "b": 17.488, "c": 12.509}, "sites": [["La", "4a", 0, 0.1157, 0], ["La", "4a", 0, 0.1283, 0.3543], ["Zn", "4a", 0, 0.454, 0.2694], ["In", "4a", 0, 0.1841, 0.6578], ["Se", "4a", 0, 0.0127, 0.6784], ["Se", "4a", 0, 0.2921, -0.0003], ["Se", "4a", 0, 0.3173, 0.3313], ["Se", "4a", 0, 0.3423, 0.6762], ["Se", "4a", 0, 0.4879, 0.9452]], "relaxed_in": "r²SCAN+rVV10", "before_relaxation": {"source": "a calculated one from the Alexandria database", "space_group": "Cmc2_1", "cell": {"a": 4.197, "b": 18.061, "c": 12.262}, "sites": [["La", "4a", 0, 0.111, 0], ["La", "4a", 0, 0.1286, 0.3819], ["Zn", "4a", 0, 0.4437, 0.2335], ["In", "4a", 0, 0.2053, 0.672], ["Se", "4a", 0, 0.043, 0.6279], ["Se", "4a", 0, 0.2839, 0.0072], ["Se", "4a", 0, 0.3148, 0.3378], ["Se", "4a", 0, 0.3604, 0.6865], ["Se", "4a", 0, 0.4956, 0.9124]]}}, "notes_on_the_results": {"notes": ["The crystal's relaxation moved far from the starting structure.", "Through its 8 Se, La1 shares faces with 3 La, edges with 3 La, 2 Zn and 3 In, and corners with 4 La, 2 Zn and 3 In. Through its 8 Se, La2 shares faces with 3 La, edges with 3 La, 2 Zn and 3 In, and corners with 4 La, 1 Zn and 3 In. Through its 4 Se, Zn shares edges with 4 La and 2 In, and corners with 3 La and 2 Zn (Zn–Se–Zn 116°). Through its 6 Se, In shares edges with 6 La, 2 Zn and 2 In, and corners with 6 La.", "The formation energy is relative to double hcp La, hcp Zn, fcc In and trigonal Se.", "No lower state came from starting with parallel or opposed spins."], "on_the_method": {"known_error": "On compounds with a large volume per atom in our tests, it missed measured formation enthalpies by 0.06 eV per atom and volumes by 1.7% on average. Its competing phases and elements may have used any of our builds. Put on one zero, their energies agreed within 0.13 meV per atom in nine of ten, but about one magnetic run in fifty ended in another state."}}, "run_times": {"relaxation_and_ground_state": ["The learned potential PET-MAD, first guess at the structure, which DFT may not use (18 atoms): 16 s on 4 vCPUs (AMD EPYC).", "r²SCAN+rVV10 single point (18 atoms, 24 k-points, spin-polarised): 2.2 min on 4 vCPUs (Intel Xeon).", "r²SCAN+rVV10 single point, 10 runs: from 7 s (18 atoms, 80 k-points, light settings) to 43 s (36 atoms, 40 k-points, spin-polarised, light settings) on 16 vCPUs (AMD EPYC), summing to 3.8 min.", "r²SCAN+rVV10 relaxation (18 atoms, 120 k-points, 10 steps): 82 s on 16 vCPUs (Intel Xeon).", "r²SCAN+rVV10 single point with band energies (18 atoms, 120 k-points, bands at 118 k-points): 31 s on 16 vCPUs (AMD EPYC).", "Together these used 1.7 vCPU-hours."]}}